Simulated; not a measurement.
{"formula": "NdSeS", "space_group": "P2_1/c", "property": "relaxed structure and formation energy", "method": {"name": "r²SCAN", "program": "our DFT code", "known_error": "On compounds of trivalent lanthanides with 4f in the core in our tests, it missed measured volumes by 1.5% and five formation enthalpies by 0.1 eV per atom on average. Its competing phases and elements may have used any of our builds. Put on one zero, their energies agreed within 0.13 meV per atom in nine of ten, but about one magnetic run in fifty ended in another state."}, "notes": ["A learned potential took the relaxation's first steps, and DFT finished it. No distortion of lower symmetry was looked for, except any that an order of spins or orbitals brings, so the crystal may be unstable against one.", "The hull is built from a list of measured and predicted phases of these elements, in the same method. Most of those were relaxed by a learned potential and then loosely by DFT, which in a few left the potential's cell as it was.", "The states at the Fermi level are averaged over about 0.1 eV.", "The formation energy is relative to double hcp Nd, trigonal Se and orthorhombic S₈.", "Our list of phases has no other structure of this formula, so none was compared.", "Nd is calculated as trivalent, with its 4f electrons held in the core, so their moment and levels are left out. Its PAW file is pslibrary's, regenerated with an added f projector that was set by agreement with VASP.", "Holding 4f in the core leaves false steps in formation energy from one lanthanide to the next. The energy above the hull mostly cancels these steps. A frozen 4f shell overstates the lanthanides' contraction."], "values": {"formation_energy_eV_per_atom": -1.966, "energy_above_hull_meV_per_atom": 0, "band_gap_eV": 0.0, "states_at_fermi_level_per_eV_per_atom": 0.06, "unenhanced_sommerfeld_coefficient_mJ_per_K2_per_mol_of_atoms": 0.15, "density_g_per_cm3": 6.02, "volume_Å3_per_atom": 23.45, "magnetic_order_without_4f_moments": "none", "dimensions_of_bonding": 3, "is_polar": false, "nearest_neighbours_Å": {"Se–Se": 2.49, "Nd–S": 2.88}, "neighbours": {"Nd": "5 S at 2.88 to 3.12 Å and 4 Se at 3.03 to 3.21 Å", "Se": "1 Se at 2.49 Å and 4 Nd at 3.03 to 3.21 Å", "S": "5 Nd at 2.88 to 3.12 Å"}, "lowest_mixture_of_other_formulas": [{"formula": "Nd10S19", "space_group": "P4_2/n", "share_of_atoms": 0.509, "formation_energy_eV_per_atom": -2.095, "structure_is_from": "the Materials Project"}, {"formula": "Nd10Se19", "space_group": "P4_2/n", "share_of_atoms": 0.458, "formation_energy_eV_per_atom": -1.955, "structure_is_from": "the Materials Project"}, {"formula": "Se", "share_of_atoms": 0.033}], "energy_above_that_mixture_meV_per_atom": -5}, "structure": {"cell": {"a": 8.293, "b": 4.106, "c": 8.265, "beta": 90.14}, "sites": [["Nd", "4e", 0.215, 0.2186, 0.3731], ["Se", "4e", 0.498, 0.6855, 0.3812], ["S", "4e", 0.1323, 0.7416, 0.1256]], "relaxed_in": "r²SCAN", "before_relaxation": {"source": "a guess, made by putting other elements into another crystal's structure, and relaxing or resizing it with learned potentials", "space_group": "P2_1/c", "cell": {"a": 8.355, "b": 4.1, "c": 8.2, "beta": 90.1}, "sites": [["Nd", "4e", 0.2127, 0.2312, 0.3744], ["Se", "4e", 0.4989, 0.7001, 0.3783], ["S", "4e", 0.1326, 0.7456, 0.1254]]}}, "notes_on_the_results": {"notes": ["Through its 4 Se and 5 S, Nd shares faces with 4 Nd, edges with 8 Nd, and corners with 4 Nd.", "The relaxed crystal is itself among the listed phases, one built by analogy with a form of LaSeS.", "No lower state came from starting with parallel spins.", "It has no gap, as the valence and conduction bands overlap, by at least 0.29 eV."]}, "run_times": {"relaxation_and_ground_state": ["The learned potential PET-OMat, first guess at the structure, which DFT may not use (12 atoms): 8 s on 4 vCPUs (AMD EPYC).", "Our DFT code, r²SCAN single point, 2 runs (12 atoms): 23 s (108 k-points, light settings) and 48 s (36 k-points, spin-polarised) on 4 vCPUs (Intel Xeon).", "Our DFT code, r²SCAN single point, 3 runs (12 atoms): from 9 s (108 k-points, spin-polarised, light settings) to 16 s (300 k-points) on 16 vCPUs, summing to 39 s.", "Our DFT code, r²SCAN relaxation (12 atoms, 168 k-points, 8 steps): 46 s on 16 vCPUs (Intel Xeon).", "Our DFT code, r²SCAN single point with band energies, 3 runs (12 atoms, 168 k-points): from 12 s (bands at 10 k-points) to 31 s (bands at 226 k-points) on 16 vCPUs (Intel Xeon), summing to 58 s.", "Together these used 43 vCPU-minutes."]}}